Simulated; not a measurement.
{"formula": "La3Co4Al4", "space_group": "I-43m", "property": "electric field gradients and quadrupole couplings", "method": {"name": "r²SCAN", "program": "dft", "known_error": "In our tests on 74 crystals, none a known magnet or with a U, 83 quadrupole couplings lay typically 10% from the measured ones, but small ones can be far off, and in four salts with nearly degenerate d orbitals Fe's Mössbauer splittings were mostly 1.6 to 3 times too large."}, "notes": ["The gradients are for atoms at rest. Vzz is the tensor's principal value of largest size. A coupling is the size of eQVzz/h, for the isotope's tabulated quadrupole moment Q (Stone, IAEA, INDC(NDS)-0833, 2021).", "The remaining notes are on the crystal's structure and ground state.", "r²SCAN puts the magnetic metals Cr, Fe and Co too low in energy beside many of their compounds, so one that has been made can seem unstable, most of all where that element is among its competing phases.", "r²SCAN can give a metal moments that are too large, or that the real one lacks, and can choose the wrong order."], "caution": "Some of these results are doubtful; see the notes after them.", "values": {"sites": {"La": {"Vzz_1e21_V_per_m2": -19.6, "asymmetry": 0.06, "isotope": "139La", "quadrupole_coupling_size_MHz": 97.6, "highest_NQR_line_MHz": 20.9}, "Co": {"Vzz_1e21_V_per_m2": -1.72, "asymmetry": 0.06, "isotope": "59Co", "quadrupole_coupling_size_MHz": 17.4, "highest_NQR_line_MHz": 3.73}, "Al": {"Vzz_1e21_V_per_m2": -3.23, "asymmetry": 0.05, "Vzz_axis": "towards a neighbouring Co", "isotope": "27Al", "quadrupole_coupling_size_MHz": 11.5, "highest_NQR_line_MHz": 3.43}}}, "structure": {"cell": {"a": 7.52}, "sites": [["La", "6b", 0, 0.5, 0.5], ["Co", "8c", 0.118, 0.118, 0.118], ["Al", "8c", 0.3024, 0.3024, 0.3024]], "relaxed_in": "r²SCAN", "starting_structure": "a calculated one from the Alexandria database"}, "ground_state": {"method": "r²SCAN", "program": "dft", "energy_above_hull_meV_per_atom": 106, "magnetic_order": "antiferromagnetic"}, "notes_on_the_results": {"notes": ["Among the atoms of Al, Vzz lies along 4 different directions.", "By Löwdin's projections, Al's p orbital along the axis of Vzz holds 0.89 electrons, and the two across it 0.73 each on average. These counts move charge from anions to cations, so they compare only between sites with like neighbours, and to about 0.03 electron. In our tests an imbalance of under 0.2 electron followed the gradient poorly.", "At La and Co, a coarser mesh of k-points may change the gradient by up to a quarter, or by 0.04 × 10²¹ V/m² where it is small.", "The gradients are those of the magnetic state, whose order, uneven filling of the orbitals or slight distortion can give a site a gradient or an asymmetry that the structure's symmetry forbids. Where it makes a site's atoms differ, the largest is given. Vzz runs from −3.23 to −2.95 at Al, from −19.6 to −17.8 at La and from −1.72 to +1.54 at Co. An NQR line leaves out the hyperfine field of that order, which would split it.", "The remaining notes are on the crystal's structure and ground state.", "In its magnetic order, a distortion strains the crystal by up to 1.2% and shifts atoms by up to 0.05 Å, which is averaged out in the structure that is given."]}, "run_times": {"this_property": ["r²SCAN single point with electric field gradients, 2 runs (22 atoms, spin-polarised): 1.9 min (240 k-points) and 2.9 min (500 k-points) on 16 vCPUs (AMD EPYC).", "r²SCAN single point (22 atoms, 256 k-points, spin-polarised): 2.9 min on 16 vCPUs (Intel Xeon).", "Together these used 2.1 vCPU-hours."]}}